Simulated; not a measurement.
{"formula": "Co2Ni2Ir5", "space_group": "C2/m", "property": "orbital make-up of the electronic states", "method": {"name": "r²SCAN, with Löwdin's projections of the states", "program": "our DFT code", "known_error": "In our tests on 61 crystals, our DFT code and VASP agreed within 0.05 eV on a centre and 1 point on a share nine times in ten, but another choice of orbitals often changes a share by 10 to 60% of itself, and typically moves a centre by 0.1 eV, or by 0.3 for an early metal's d and 0.7 for a metal's p."}, "notes": ["Our DFT code projects the states on free atoms' orbitals, made orthogonal by Löwdin's method, and our own script averages over energy, so counts and shares are approximate.", "A shell's centre is the mean energy of the middle 80% of its filled states, over all its element's atoms, and its marks are the means around their 10% and 90% points. Its count includes its share of the bonds, so a formally empty shell has one too.", "Energies are from the Fermi level, and states are counted down to −12 eV. A shell may have gaps between its marks, so its centre is a mean and needn't be a level. Weight in a distant band can pull a mark far out, and the centre too.", "Densities of states are of both spins, and are converged to about 5%, except beside narrow peaks and in dips. Those at the Fermi level are averaged over about 0.1 eV, so beside a steep edge they take in its tail.", "The rest of the states lies in shells that aren't named, such as most elements' outer s, or in no orbital, as between the atoms. Most metals' empty p shells aren't projected on, so their neighbours' counts and shares take in part of that weight.", "These states are calculated without spin–orbit coupling, which would split Ir 5d.", "The remaining notes are on the crystal's structure and ground state.", "r²SCAN puts the magnetic metals Cr, Fe and Co too low in energy beside many of their compounds, so one that has been made can seem unstable, most of all where that element is among its competing phases.", "r²SCAN can give a metal moments that are too large, or that the real one lacks, and can choose the wrong order."], "values": {"filled_shells": {"Co 3d": {"electrons_per_atom": 7.6, "centre_eV": -2.81, "lower_mark_eV": -5.1, "upper_mark_eV": -0.7}, "Ni 3d": {"electrons_per_atom": 8.7, "centre_eV": -2.24, "lower_mark_eV": -4.4, "upper_mark_eV": -0.7}, "Ir 5d": {"electrons_per_atom": 7.9, "centre_eV": -3.74, "lower_mark_eV": -6.5, "upper_mark_eV": -0.8}}, "states_at_the_fermi_level_per_eV_per_atom": 1.02, "mean_states_per_eV_per_atom_in_ranges_from_the_fermi_level": {"−1.5 to 0 eV": 1.29, "−0.3 to 0 eV": 1.03, "0 to 0.3 eV": 1.01, "0 to 1.5 eV": 0.95}, "shares_at_the_fermi_level_percent": {"Ir 5d": 51, "Co 3d": 23, "Ni 3d": 19, "the rest": 6}, "states_at_the_fermi_level_per_eV_per_atom_of_its_element": {"Co 3d": 1.06, "Ni 3d": 0.88, "Ir 5d": 0.94}}, "structure": {"cell": {"a": 11.089, "b": 3.767, "c": 5.87, "beta": 108.59}, "sites": [["Co", "4i", 0.1051, 0, 0.6574], ["Ni", "4i", 0.4472, 0, 0.6658], ["Ir", "2a", 0, 0, 0], ["Ir", "4i", 0.2246, 0, 0.3386], ["Ir", "4i", 0.3344, 0, 0.0067]], "relaxed_in": "r²SCAN", "starting_structure": "a calculated one from the Alexandria database"}, "ground_state": {"method": "r²SCAN", "program": "our DFT code", "energy_above_hull_meV_per_atom": 67, "magnetic_order": "ferromagnetic"}, "notes_on_the_results": {"notes": ["Within 1.5 eV of the Fermi level the density of states, per eV and atom and averaged over about 0.1 eV, is highest (1.46) at −0.90 eV. Within 1.5 eV of the Fermi level it is lowest (0.51) at the upper end of that range."]}, "run_times": {"this_property": ["Our DFT code, r²SCAN single point with density of states (9 atoms, 700 k-points, 4,332-point k-mesh for the density of states, spin-polarised): 2.1 min on 16 vCPUs (AMD EPYC)."]}}